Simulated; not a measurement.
{"formula": "CeUH2Br4", "space_group": "P-6m2", "property": "band gap", "method": {"name": "HSE06, without phonons or spin–orbit coupling", "program": "dft", "known_error": "We have no test on such magnets, and in our tests on four magnetic dioxides of actinides HSE06 missed the measured gap by 0.3 eV on average."}, "notes": ["Whether the gap is direct is judged in the zone of the magnetic cell, which is twice as large as the crystal's primitive cell and folds its bands.", "Spin–orbit coupling, which is left out, splits the 5f bands of uranium, and may change this gap markedly.", "HSE06 with spin–orbit coupling isn't set up here for magnets.", "The remaining notes are on the crystal's structure and ground state.", "r²SCAN leaves the 4f electron of trivalent Ce at the Fermi level, which can make an insulator a metal. A partly filled 4f shell has several states in r²SCAN, and a calculation can end in one that is up to 0.1 eV per atom above the lowest.", "A partly filled 5f shell has several states in r²SCAN, and a calculation can end in one that is up to 0.1 eV per atom above the lowest, with another gap and another ranking of the magnetic orders.", "The ground state's moments on uranium are the spins alone, without the orbital moments that spin–orbit coupling brings. The real moments on uranium, and their order, may be quite different, or they may vanish.", "r²SCAN puts the filled 5f levels of uranium too high and the empty ones too low, so the real gap may be much wider than r²SCAN's, as it was by 1.5 to 2 eV in our tests of three dioxides.", "The ground state's two gaps alone don't show whether spin–orbit coupling has inverted the bands.", "r²SCAN+rVV10 can choose the wrong magnetic order, or give one to a crystal that really has none."], "caution": "Some of these results are doubtful; see the notes after them.", "structure": {"cell": {"a": 4.005, "c": 13.986}, "sites": [["Ce", "1a", 0, 0, 0], ["U", "1b", 0, 0, 0.5], ["H", "1c", "1/3", "2/3", 0], ["H", "1f", "2/3", "1/3", 0.5], ["Br", "2h", "1/3", "2/3", 0.3608], ["Br", "2i", "2/3", "1/3", 0.1397]], "relaxed_in": "r²SCAN+rVV10", "starting_structure": "a calculated one from the Open Quantum Materials Database"}, "values": {"band_gap_eV": 2.4, "gap_type": "indirect, but nearly direct", "least_direct_gap_eV": 2.41, "band_gap_with_spin_orbit_eV": null}, "ground_state": {"method": "r²SCAN+rVV10", "program": "dft", "energy_above_hull_meV_per_atom": 0, "band_gap_eV": 0.18, "band_gap_with_spin_orbit_eV": 0.08, "magnetic_order": "antiferromagnetic"}, "notes_on_the_results": {"notes": ["HSE06's state is the lower of two that were found with the d or f orbitals filled differently, by 12 meV per atom.", "The remaining notes are on the crystal's structure and ground state.", "A distortion to a lower symmetry shifts atoms by up to 0.01 Å, which is averaged out in the structure that is given."]}, "run_times": {"this_property": ["HSE06 single point with band energies, with its SCF unconverged (16 atoms, 30 k-points, bands at 7 k-points, spin-polarised): 1.8 min on 16 vCPUs (Intel Xeon).", "HSE06 single point with band energies, 2 runs (16 atoms, 30 k-points, bands at 7 k-points, spin-polarised): 14 to 17 min each on 16 vCPUs (Intel Xeon).", "PBEsol+U single point, 2 runs (16 atoms, 8 k-points, spin-polarised): 47 to 55 s each on 4 vCPUs (Intel Xeon).", "PBEsol+U search for the lowest filling of the orbitals (16 atoms, 8 k-points, spin-polarised, light settings): 4.9 min on 4 vCPUs (Intel Xeon).", "Together these used 9.3 vCPU-hours."]}}